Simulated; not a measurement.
{"formula": "Cs2CuPuBr6", "space_group": "C2/m", "property": "relaxed structure and formation energy", "method": {"name": "r²SCAN+rVV10", "program": "dft", "known_error": "On compounds of Pa to Cm in our tests, with or without rVV10, it missed over 50 measured formation enthalpies by 0.07 to 0.08 eV per atom and 147 volumes by 2.2% on average."}, "notes": ["A learned potential took the relaxation's first steps, and DFT finished it. No distortion of lower symmetry was looked for, except any that an order of spins or orbitals brings, so the crystal may be unstable against one.", "The values with spin–orbit coupling rest on a further run, with no atom moved and the spins started along c. All the others leave it out. With Pa to Cm we haven't tested the coupling's effect on the formation energy against measurement, and it can differ much between functionals and between programs.", "The hull is built from a list of measured and predicted phases of these elements, in the same method. Most of those were relaxed by a learned potential and then loosely by DFT, which in a few left the potential's cell as it was.", "In our tests the cohesive energies of 22 transition metals missed by 0.4 eV per atom on average, and a compound carries its elements' errors in proportion.", "In our tests the cohesive energies of Th to Cm missed by up to 1 eV per atom.", "The density takes Pu's mass number as 244.", "A label such as Br1 counts that element's sites, in the structure's order.", "The formation energy is relative to bcc Cs, fcc Cu, distorted δ-Pu (not its usual form, antiferromagnetic in r²SCAN+rVV10, unlike the real metal) and solid Br₂.", "Our list of phases has no other structure of this formula, so none was compared.", "r²SCAN binds monovalent Cu in halides too weakly against divalent Cu and the metal, by 0.3 to 0.5 eV for each Cu atom in our tests against measurement. So it makes the real CuCl, CuBr and CuI unstable, and halides with less Cu too stable.", "A partly filled 5f shell has several states in r²SCAN, and a calculation can end in one that is up to 0.1 eV per atom above the lowest, with another gap and another ranking of the magnetic orders. An order of the 5f electrons can distort a crystal far more here than it really does: in our tests it strained a cubic one by 3.5%.", "The moments on plutonium are the spins alone, without the orbital moment, which opposes the spin and is usually as large or larger. The real moments on plutonium, and their order, may be quite different, or they may vanish. With five 5f electrons plutonium's real moment is about 1 μB at most, and with six it is zero, so a larger spin here doesn't mean a larger real moment.", "Plutonium has no stable isotope, so this crystal is radioactive.", "With spin–orbit coupling a gap in r²SCAN+rVV10 is usually too narrow, so it needn't be nearer the real one than the gap without.", "r²SCAN+rVV10 can choose the wrong magnetic order, or give one to a crystal that really has none."], "caution": "Some of these results are doubtful; see the notes after them.", "values": {"formation_energy_eV_per_atom": -1.694, "energy_above_hull_meV_per_atom": 21, "cohesive_energy_eV_per_atom": 3.52, "band_gap_eV": 0.98, "gap_is_direct": false, "least_direct_gap_eV": 1.03, "density_g_per_cm3": 5.12, "volume_Å3_per_atom": 34.16, "magnetic_order": "ferromagnetic", "kind_of_order_is_decided_in_this_method": false, "net_moment_μB_per_formula_unit": 5.0, "formation_energy_with_spin_orbit_eV_per_atom": -1.68, "band_gap_with_spin_orbit_eV": 0.85, "dimensions_of_bonding": 3, "is_polar": false, "nearest_neighbours_Å": {"Cu–Br": 2.35, "Pu–Br": 2.85, "Cs–Br": 3.7}, "neighbours": {"Cs": "11 Br at 3.70 to 3.95 Å [1 more Br at 4.74 Å]", "Cu": "6 Br (2 at 2.35 and 4 at 3.06 Å, the nearest two 180° apart)", "Pu": "6 Br (4 at 2.85 and 2 at 2.88 Å) [PuBr₆ octahedron]", "Br1": "1 Cu at 2.35 Å, 1 Pu at 2.88 Å and 3 Cs (1 at 3.70 and 2 at 3.94 Å)", "Br2": "1 Pu at 2.85 Å, 1 Cu at 3.06 Å and 4 Cs (1 at 3.82, 2 at 3.83 and 1 at 3.95 Å)"}, "shortest_distances_of_other_pairs_Å": {"Cu–Pu": 3.33}, "lowest_mixture_of_other_formulas": [{"formula": "Cs2PuBr6", "space_group": "Fm-3m", "share_of_atoms": 0.9, "formation_energy_eV_per_atom": -1.905, "structure_is_by_analogy": true}, {"formula": "Cu", "share_of_atoms": 0.1}], "energy_above_that_mixture_meV_per_atom": 21}, "structure": {"cell": {"a": 13.046, "b": 7.859, "c": 6.665, "beta": 91.18}, "sites": [["Cs", "4i", 0.3487, 0, 0.2273], ["Cu", "2a", 0, 0, 0], ["Pu", "2c", 0, 0, 0.5], ["Br", "4i", 0.1527, 0, 0.8183], ["Br", "8j", 0.1025, 0.2587, 0.2825]], "relaxed_in": "r²SCAN+rVV10", "before_relaxation": {"source": "a calculated one from the Alexandria database", "space_group": "P-3m1", "cell": {"a": 7.953, "c": 6.686}, "sites": [["Cs", "2d", "1/3", "2/3", 0.2391], ["Cu", "1a", 0, 0, 0], ["Pu", "1b", 0, 0, 0.5], ["Br", "6i", 0.1635, 0.8365, 0.7647]]}}, "notes_on_the_results": {"notes": ["The crystal's relaxation began in space group P-3m1 with 10 atoms in the primitive cell, and didn't keep that symmetry.", "Through its 6 Br, Cu shares faces with 2 Pu. Through its 6 Br, Pu shares faces with 2 Cu. That count leaves out Cs.", "The magnetic order is undecided, since the lowest states are too close to rank with confidence.", "The band gap is indirect, from the zone-boundary point k = (0.5, 0.5, −0.5) to the zone-boundary point k = (1, 0, 0). Both edges of the gap belong to the majority spin. The least direct gap within one spin lies at the zone-boundary point k = (0.5, 0.5, −0.5). r²SCAN puts the filled 5f levels of plutonium too high and the empty ones too low, so the real gap may be much wider than r²SCAN's, as it was by 1.5 to 2 eV in our tests of three dioxides. Here k is in the reciprocal axes of the conventional cell."]}, "run_times": {"relaxation_and_ground_state": ["The learned potential PET-OMat, first guess at the structure, which DFT may not use (10 atoms): 9 s on 4 vCPUs (AMD EPYC).", "r²SCAN+rVV10 single point, 4 runs (10 atoms, spin-polarised): from 27 s (80 k-points, light settings) to 44 s (36 k-points) on 4 vCPUs (AMD EPYC), summing to 2.3 min.", "r²SCAN+rVV10 single point, 15 runs (spin-polarised): from 16 s (20 atoms, 36 k-points, light settings) to 7.8 min (40 atoms, 24 k-points, light settings) on 16 vCPUs, summing to 39 min.", "r²SCAN+rVV10 relaxation, 6 runs (spin-polarised): from 60 s (10 atoms, 288 k-points, 2 steps) to 37 min (40 atoms, 16 k-points, 16 steps) on 16 vCPUs (Intel Xeon), summing to 93 min.", "r²SCAN+rVV10 relaxation (10 atoms, 384 k-points, spin-polarised, 2 steps): 3.0 min on 32 vCPUs (Intel Xeon).", "r²SCAN+rVV10 single point with band energies, 4 runs (10 atoms, spin-polarised): from 47 s (32 k-points, bands at 14 k-points) to 1.9 min (135 k-points, bands at 118 k-points) on 16 vCPUs (Intel Xeon), summing to 5.8 min.", "r²SCAN+rVV10+SOC single point with band energies, 4 runs (10 atoms, 32 k-points): from 2.5 min (bands at 14 k-points) to 16 min (with a search for the band edges over many further k-points) on 16 vCPUs, summing to 34 min.", "Together these used 48 vCPU-hours."]}}